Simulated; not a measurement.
{"formula": "Ni2Si", "space_group": "Cmcm", "property": "orbital make-up of the electronic states", "method": {"name": "r²SCAN, with Löwdin's projections of the states", "program": "our DFT code", "known_error": "In our tests on 61 crystals, our DFT code and VASP agreed within 0.05 eV on a centre and 1 point on a share nine times in ten, but another choice of orbitals often changes a share by 10 to 60% of itself, and typically moves a centre by 0.1 eV, or by 0.3 for an early metal's d and 0.7 for a metal's p."}, "notes": ["Our DFT code projects the states on free atoms' orbitals, made orthogonal by Löwdin's method, and our own script averages over energy, so counts and shares are approximate.", "A shell's centre is the mean energy of the middle 80% of its filled states, over all its element's atoms, and its marks are the means around their 10% and 90% points. Its count includes its share of the bonds, so a formally empty shell has one too.", "Energies are from the Fermi level, and states are counted down to −12 eV, or −17 for Si 3p. A shell may have gaps between its marks, so its centre is a mean and needn't be a level. Weight in a distant band can pull a mark far out, and the centre too.", "Densities of states are of both spins, and are converged to about 5%, except beside narrow peaks and in dips. Those at the Fermi level are averaged over about 0.1 eV, so beside a steep edge they take in its tail.", "The rest of the states lies in shells that aren't named, such as most elements' outer s, or in no orbital, as between the atoms. Most metals' empty p shells aren't projected on, so their neighbours' counts and shares take in part of that weight."], "structure": {"cell": {"a": 3.327, "b": 10.678, "c": 3.587}, "sites": [["Ni", "4c", 0, 0.0744, 0.25], ["Ni", "4c", 0, 0.7544, 0.25], ["Si", "4c", 0, 0.4008, 0.25]], "relaxed_in": "r²SCAN", "starting_structure": "a calculated one from the Alexandria database"}, "values": {"filled_shells": {"Ni 3d": {"electrons_per_atom": 8.9, "centre_eV": -2.34, "lower_mark_eV": -4.5, "upper_mark_eV": -0.8}, "Si 3p": {"electrons_per_atom": 3.0, "centre_eV": -5.14, "lower_mark_eV": -8.6, "upper_mark_eV": -1.7}}, "states_at_the_fermi_level_per_eV_per_atom": 0.55, "mean_states_per_eV_per_atom_in_ranges_from_the_fermi_level": {"−1.5 to 0 eV": 1.25, "−0.3 to 0 eV": 0.46, "0 to 0.3 eV": 0.42, "0 to 1.5 eV": 0.34}, "shares_at_the_fermi_level_percent": {"Ni 3d": 76, "Si 3p": 15, "the rest": 9}, "states_at_the_fermi_level_per_eV_per_atom_of_its_element": {"Ni 3d": 0.63, "Si 3p": 0.25}}, "ground_state": {"method": "r²SCAN", "program": "our DFT code", "energy_above_hull_meV_per_atom": 91, "magnetic_order": "none"}, "notes_on_the_results": {"notes": ["Within 1.5 eV of the Fermi level the density of states, per eV and atom and averaged over about 0.1 eV, is highest (2.18) at −1.25 eV. Within 1.5 eV of the Fermi level it is lowest (0.23) at the upper end of that range.", "The remaining notes are on the crystal's structure and ground state.", "The crystal lies 91 meV per atom above another structure of this formula, a measured one (COD 2310985) in space group Pnma."]}, "run_times": {"this_property": ["Our DFT code, r²SCAN single point with density of states (6 atoms, 1,210 k-points, 7,938-point k-mesh for the density of states): 23 s on 16 vCPUs (AMD EPYC)."]}}